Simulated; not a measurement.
{"formula": "Zr2Ge", "space_group": "I4/mcm", "property": "relaxed structure and formation energy", "method": {"name": "r²SCAN", "program": "dft", "known_error": "On alloys and other crystals with few anions or none in our tests, it missed measured formation enthalpies by 0.05 eV per atom and volumes by 1.5% on average. Its competing phases and elements may have used one too. Put on one zero, their energies agreed within 0.13 meV per atom in nine of ten, but about one magnetic run in fifty ended in another state."}, "notes": ["A learned potential took the relaxation's first steps, and DFT finished it. No distortion of lower symmetry was looked for, except any that an order of spins or orbitals brings, so the crystal may be unstable against one.", "The hull is built from a list of measured and predicted phases of these elements, in the same method. Most of those were relaxed by a learned potential and then loosely by DFT, which in a few left the potential's cell as it was.", "In our tests the cohesive energies of 22 transition metals missed by 0.4 eV per atom on average, and a compound carries its elements' errors in proportion.", "The states at the Fermi level are averaged over about 0.1 eV.", "The formation energy is relative to ω-Zr (lower in r²SCAN than its usual form) and diamond Ge.", "Our list of phases has no other structure of this formula, so none was compared."], "structure": {"cell": {"a": 6.668, "c": 5.408}, "sites": [["Zr", "8h", 0.1562, 0.6562, 0], ["Ge", "4a", 0, 0, 0.25]], "relaxed_in": "r²SCAN", "before_relaxation": {"source": "a calculated one, made by putting other elements into a structure from the Materials Project or the Crystallography Open Database and relaxing it with the learned potential PET-OMat", "space_group": "I4/mcm", "cell": {"a": 6.66, "c": 5.44}, "sites": [["Zr", "8h", 0.156, 0.656, 0], ["Ge", "4a", 0, 0, 0.25]]}}, "values": {"formation_energy_eV_per_atom": -0.806, "energy_above_hull_meV_per_atom": 0, "cohesive_energy_eV_per_atom": 5.89, "band_gap_eV": 0.0, "states_at_fermi_level_per_eV_per_atom": 0.46, "unenhanced_sommerfeld_coefficient_mJ_per_K2_per_mol_of_atoms": 1.07, "density_g_per_cm3": 7.05, "volume_Å3_per_atom": 20.04, "magnetic_order": "none", "dimensions_of_bonding": 3, "is_polar": false, "nearest_neighbours_Å": {"Ge–Ge": 2.7, "Zr–Ge": 2.86}, "neighbours": {"Zr": "4 Ge at 2.86 Å and 11 Zr at 2.95 to 3.56 Å", "Ge": "2 Ge at 2.70 Å and 8 Zr at 2.86 Å"}, "lowest_mixture_of_other_formulas": [{"formula": "Zr5Ge3", "space_group": "P6_3/mcm", "share_of_atoms": 0.667, "formation_energy_eV_per_atom": -0.874, "structure_is_from": "the Materials Project"}, {"formula": "Zr3Ge", "space_group": "P4_2/n", "share_of_atoms": 0.333, "formation_energy_eV_per_atom": -0.597, "structure_is_from": "the Materials Project"}], "energy_above_that_mixture_meV_per_atom": -25}, "notes_on_the_results": {"notes": ["The relaxed crystal is itself among the listed phases, one built by analogy with a form of Hf₂Ge.", "No lower state came from starting with parallel spins."]}, "run_times": {"relaxation_and_ground_state": ["r²SCAN single point, 5 runs (6 atoms): from 7 s (256 k-points, spin-polarised, light settings) to 11 s (96 k-points, spin-polarised) on 4 vCPUs (AMD EPYC), summing to 45 s.", "r²SCAN relaxation (6 atoms, 7×7×7 k-mesh, 5 steps): 10 s on 4 vCPUs (AMD EPYC).", "r²SCAN relaxation (6 atoms, 9×9×9 k-mesh, 4 steps): 6 s on 16 vCPUs (AMD EPYC).", "r²SCAN single point with band energies (6 atoms, 360 k-points, bands at 163 k-points): 14 s on 4 vCPUs (AMD EPYC).", "Together these used 6.2 vCPU-minutes."]}}